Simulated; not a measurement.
{"what": "the F 1s, Si 2p and O 1s XPS lines at a defect", "defect": "a vacancy of O", "passivant": "F", "place": "0.9 Å into the amorphous SiO₂ from interface 1, the Si face, (0001), of 4H-SiC under SiO₂", "stack": "SiO₂ on the polar faces of 4H-SiC", "series": ["XPS lines: the passivants of one O vacancy (at O253, a vacancy of O) in a stack of SiO₂ on the polar faces of 4H-SiC, by the passivant"], "model": "The clean cell has 282 atoms and is 11.1 × 11.1 Å in the plane. It repeats 15 Å of 4H-SiC and 11 Å of amorphous SiO₂, with no vacuum. In the plane the 4H-SiC has r²SCAN's lattice constant (a = 3.078 Å). The film is one small, fully bonded network of about 2.2 g/cm³, which stands in for the glass. Interface 1 has 11 Si–O bonds to the film, with one C adatom on three Si. Interface 2 has eight C–Si and three C–O bonds to the film. The cell is one of 48 networks that were annealed by switching bonds under a model of springs, with eight H atoms on chosen sorts of site. The learned potential PET-MAD relaxed the lowest, and r²SCAN chose among eight for a low energy, a clean gap, a small field in the channel and a usual density. The cell was aged until 47 anneals and pushes with PET-MAD proposed nothing that r²SCAN put 0.01 eV lower. r²SCAN then relaxed its atoms and its period. A real interface has many local structures, and this is only one.", "method": "XPS binding energies by ΔSCF in VASP 6.6.1, with plane waves to 420 eV and PAW potentials, in the screened hybrid HSE06, the meta-GGA r²SCAN and the GGA PBEsol, each self-consistent. A binding energy is the total energy with one core electron taken from one atom, less the ground state's, with the atoms held. The valence electrons relax about the hole. The hole is spherical and has no spin, and the other core electrons are frozen, so there are no multiplets, spin–orbit splittings, satellites or widths. The structures were relaxed beforehand in our DFT code's HSE06. The runs have the one k-point (¼, ¼, ¼). The electron leaves the cell, and the hole's periodic images are removed by this study's own solution of Komsa and Pasquarello's model, with the layers' calculated optical permittivities. That leaves a lone hole at its nearest interface, with the thick layer on each side going on for ever, and with any layer of under 8.5 Å between them as it is. No layer has free carriers. The defect has the lowest form that a search found near its site, from starts that were built by rule or proposed by learned potentials. It's named as it was built, and its bonds show what it became. Only a few of the added and near atoms have a hole. Most near ones were picked for a bond to an added atom or for the largest change of their potential in our DFT code, so they aren't typical. Each charge has the spin that a search for lower electronic states found in our DFT code, and keeps it with the hole. Of the charges that stayed at the defect, those given are up to three that HSE06 has lowest as the Fermi level crosses the gap of 4H-SiC, with the one at its top, and the neutral one of a bare O vacancy. None under −4 was tried, and those over +4 only for some impurities and added protons. The defect's own images are removed by that model too, with static permittivities, and its cell is lined up with the clean stack at the far atoms. The PAW files are C, F, H, O and Si_GW. VASP's warning from BRMIX comes once, as a charged cell's run starts from neutral atoms' densities, and is harmless there. Where mixing didn't settle, a run went on by direct minimisation, and any error from FEXCP is that first try's.", "known_errors": "Against measurements, this study's HSE06 values (r²SCAN's at metals) were off on average by 0.32 eV (28.4%) in 55 shifts of atoms at interfaces or defects (with the right sign in 50 of the 51 of 0.3 eV or more), 0.33 eV (12.1%) in 16 shifts between layers (with the right sign in 16 of the 16 of 0.3 eV or more) and 0.42 eV (42% of a typical shift of 1 eV) in 38 lines counted from another element's or from a metal's Fermi level. Our marks are 25% with nine right signs in ten for each of the first two groups, and 0.5 eV for the third. By those, the first misses. Without GeO₂'s values, whose miss led us to change Ge's PAW file, the first group was 0.29 eV (26.6%) off, and the first misses. 49 more measured values have no calculated one. A measured peak's assignment to a bonding is itself often inferred, and some were measured on another shell, as Ga's and Ge's 3d. Of the shifts in the first two groups, Si's 36 were 0.20 eV (10.8%) off; O's 12 were 0.50 eV (32.1%) off. As a test of the frozen core, HSE06's shifts between gas molecules were set against all-electron ΔSCF in PySCF: F 1s was, on average over 9 shifts, 0.05 eV (3%) off, mostly too large; Si 2p was, on average over 5 shifts, 0.26 eV (12%) too large; O 1s was, on average over 15 shifts, 0.02 eV (1%) off. In r²SCAN, a cell of twice the area moved six shifts in three clean stacks by up to 0.04 eV (4% of a shift of 1 eV), and a 4 × 4 mesh of k-points by up to 0.01. A shift between two layers includes this model's interface dipole. Its error can only be judged from the band offsets, which have the functional's own error too. In our DFT code's HSE06 its barrier for holes from 4H-SiC into amorphous SiO₂, at its (0001) face, is 0.64 eV (23%) under the median of 4 laboratories' measurements, which span 1.1 eV. Over this study's defects the size checks average 0.02, 0.03 and 0.07 eV at charges 0, ±1 and ±2 (about 9, 3 and 6% of the initial-state changes), though far-reaching forms have none. At ±3 and ±4, where few have one, the correction for the defect's images averages 0.4 eV (25%). No higher charge has one, so those are the least sure. ", "notes": ["With the defect in charge −1, the passivant has left the defect's own atoms, and bonds to Si174.", "An unpaired electron splits the lines of the atoms that it lies on, and the values are of the mean."], "conventions": "A shift is positive where the binding energy is higher, and counts from a layer's mean line in the clean stack: Si 2p from that of the 4H-SiC and O 1s from that of the amorphous SiO₂. A mean line is that of the layer's regular inner atoms, with their mean initial state and the mean screening of up to three of them. A shift's initial-state part is that of the core's Kohn–Sham level in the ground state, and its final-state part is the rest, which comes from how the hole is screened. Each binding energy is calculated as a difference from the same line in a gas, and put on an absolute scale by the measured F 1s at 694.23 eV in HF (as given in Huang, J. Chem. Theory Comput., 20, 7990, 2024), Si 2p at 107.3 eV in SiH₄ (as given in Ozaki, arXiv:1607.05544, 2016) and O 1s at 539.9 eV in H₂O (as given in Huang, J. Chem. Theory Comput., 20, 7990, 2024). A shift uses no measured value. The valence edge of 4H-SiC is its bulk's, at the layer's middle in the clean stack, in each functional's own bands, and a crystal's includes spin–orbit coupling. Its distance from this cell's last filled level is our DFT code's, with r²SCAN's for PBEsol. A measurement from the Fermi level is higher by that level's height over the edge. An IAO charge is an atom's charge in our DFT code's intrinsic atomic orbitals, in HSE06, without the hole. Atoms keep their numbers in the clean stack. A depth counts from the plane that divides two layers, which an interface's own atoms can lie on either side of. Interface 1 is the Si face, (0001), of 4H-SiC under SiO₂. Interface 2 is the C face, (000-1), of 4H-SiC under SiO₂. Added atoms follow the last. A change is an atom's binding energy with the defect, less its own in the clean stack. Places in Å count from the defect's centre, with z across the layers.", "mean_lines_of_the_clean_stack": [{"line": "Si 2p", "layer": "4H-SiC", "inner_atoms": 60, "of_which_a_hole_counts_in_the_mean": 1, "shift_eV": "the zero", "Si 2p binding energy from the valence edge of 4H-SiC, eV": {"HSE06": 99.22, "r²SCAN": 99.57, "PBEsol": 99.78}, "standard_deviation_of_their_initial_state_shifts_in_PBEsol_eV": 0.14, "slope_of_the_layer's_initial_state_shifts_along_z_in_PBEsol_eV_per_nm": -0.16, "part of the line that is screening by the other layers, in the continuum model, eV": 0.04}, {"line": "Si 2p", "layer": "amorphous SiO₂", "inner_atoms": 13, "of_which_a_hole_counts_in_the_mean": 3, "shift_eV": {"HSE06": 2.51, "r²SCAN": 2.57, "PBEsol": 2.38}, "Si 2p binding energy from the valence edge of 4H-SiC, eV": {"HSE06": 101.73, "r²SCAN": 102.15, "PBEsol": 102.16}, "standard_deviation_of_their_initial_state_shifts_in_PBEsol_eV": 0.21, "slope_of_the_layer's_initial_state_shifts_along_z_in_PBEsol_eV_per_nm": 0.25, "part of the line that is screening by the other layers, in the continuum model, eV": -0.19}, {"line": "O 1s", "layer": "amorphous SiO₂", "inner_atoms": 29, "of_which_a_hole_counts_in_the_mean": 3, "shift_eV": "the zero", "O 1s binding energy from the valence edge of 4H-SiC, eV": {"HSE06": 530.75, "r²SCAN": 531.24, "PBEsol": 531.48}, "standard_deviation_of_their_initial_state_shifts_in_PBEsol_eV": 0.14, "slope_of_the_layer's_initial_state_shifts_along_z_in_PBEsol_eV_per_nm": 0.25, "part of the line that is screening by the other layers, in the continuum model, eV": -0.17}], "the_same_atoms_in_the_clean_stack": [{"atom": "Si215", "place": "2.5 Å into the amorphous SiO₂ from interface 1", "bonds_angstrom": {"O253": 1.6, "O278": 1.611, "O250": 1.624, "O232": 1.625}, "iao_charge": 1.83, "Si 2p shift, eV": {"HSE06": 2.32, "r²SCAN": 2.39, "PBEsol": 2.16}, "parts_of_PBEsol's_shift_eV": {"initial_state": 0.77, "final_state": 1.39}}, {"atom": "Si169", "place": "0.7 Å into the 4H-SiC from interface 1", "bonds_angstrom": {"O253": 1.62, "C164": 1.89, "C162": 1.891, "C157": 1.897}, "iao_charge": 1.29, "Si 2p shift, eV": {"HSE06": 0.64, "r²SCAN": 0.65, "PBEsol": 0.58}, "parts_of_PBEsol's_shift_eV": {"initial_state": 0.25, "final_state": 0.33}}, {"atom": "O241", "place": "1.0 Å into the amorphous SiO₂ from interface 1", "bonds_angstrom": {"Si220": 1.635, "Si174": 1.656}, "bond_angles_degrees": [165], "iao_charge": -0.9, "O 1s shift, eV": {"HSE06": -0.52, "r²SCAN": -0.5, "PBEsol": -0.54}, "parts_of_PBEsol's_shift_eV": {"initial_state": 0.18, "final_state": -0.72}}], "with_the_defect": [{"charge": "+1", "net_spin_moment_mu_B": 0, "Fermi levels at which our DFT code's HSE06 has it lowest of the charges that stayed at the defect, in eV over the valence edge of 4H-SiC where that layer comes nearest, in a gap of 3.13 eV": [0.0, 2.77], "place": "0.9 Å into the amorphous SiO₂ from interface 1", "new_bonds_angstrom": {"Si169–F283": 1.84, "Si215–F283": 1.69}, "atoms_with_a_hole": [{"atom": "F283", "which": "added", "place": "1.0 Å into the amorphous SiO₂ from interface 1", "bonds_angstrom": {"Si215": 1.694, "Si169": 1.845}, "bond_angles_degrees": [167], "iao_charge": -0.45, "F 1s binding energy from the valence edge of 4H-SiC, eV": {"HSE06": 687.43, "r²SCAN": 687.96, "PBEsol": 687.92}}, {"atom": "Si215", "which": "bonded to the added F", "place": "2.6 Å into the amorphous SiO₂ from interface 1", "bonds_angstrom": {"O278": 1.585, "O250": 1.591, "O232": 1.594, "F283": 1.694}, "iao_charge": 1.88, "Si 2p shift, eV": {"HSE06": 4.17, "r²SCAN": 4.19, "PBEsol": 3.85}, "parts_of_PBEsol's_shift_eV": {"initial_state": 2.41, "final_state": 1.44}, "change_eV": {"HSE06": 1.85, "r²SCAN": 1.8, "PBEsol": 1.69}, "parts_of_PBEsol's_change_eV": {"initial_state": 1.64, "final_state": 0.05}}, {"atom": "Si169", "which": "bonded to the added F", "place": "0.9 Å into the 4H-SiC from interface 1", "bonds_angstrom": {"C164": 1.84, "F283": 1.845, "C162": 1.849, "C157": 1.85}, "iao_charge": 1.25, "Si 2p shift, eV": {"HSE06": 1.97, "r²SCAN": 1.91, "PBEsol": 1.75}, "parts_of_PBEsol's_shift_eV": {"initial_state": 1.6, "final_state": 0.15}, "change_eV": {"HSE06": 1.33, "r²SCAN": 1.26, "PBEsol": 1.17}, "parts_of_PBEsol's_change_eV": {"initial_state": 1.35, "final_state": -0.18}}, {"atom": "O241", "which": "3.5 Å from the defect's centre", "place": "1.0 Å into the amorphous SiO₂ from interface 1", "bonds_angstrom": {"Si220": 1.64, "Si174": 1.656}, "bond_angles_degrees": [163], "iao_charge": -0.9, "O 1s shift, eV": {"HSE06": -0.05, "r²SCAN": -0.04, "PBEsol": -0.12}, "parts_of_PBEsol's_shift_eV": {"initial_state": 0.63, "final_state": -0.75}, "change_eV": {"HSE06": 0.47, "r²SCAN": 0.46, "PBEsol": 0.42}, "parts_of_PBEsol's_change_eV": {"initial_state": 0.45, "final_state": -0.03}}], "near_atoms_angstrom": {"F283": [-0.01, 0.02, 0.03], "Si215": [0.17, 0.31, 1.69], "Si169": [0.12, -0.04, -1.8], "O250": [0.39, -1.18, 2.21], "O278": [1.42, 1.28, 1.71], "O232": [-1.18, 1.03, 2.15], "C162": [-1.61, -0.58, -2.18], "C157": [0.57, 1.71, -2.21], "C164": [1.4, -1.28, -2.27], "O238": [-3.09, 0.54, -0.01], "O230": [-0.55, 3.14, -0.01], "O234": [3.09, -1.04, -0.05], "O222": [1.35, -2.98, -0.02], "Si167": [-2.9, 0.69, -1.64], "Si170": [-0.72, 2.95, -1.64], "O241": [-2.29, -2.62, 0.05], "Si174": [-2.08, -2.36, -1.57], "Si177": [1.03, -3.05, -1.65], "Si180": [3.12, -0.78, -1.68]}, "PBEsol's initial-state changes of the near atoms' lines, with no hole, eV": {"Si215 2p": 1.64, "Si169 2p": 1.35, "O250 1s": 1.12, "O278 1s": 1.09, "O232 1s": 1.07, "C162 1s": 0.75, "C157 1s": 0.72, "C164 1s": 0.72, "O238 1s": 0.47, "O230 1s": 0.45, "O234 1s": 0.47, "O222 1s": 0.46, "Si167 2p": 0.45, "Si170 2p": 0.44, "O241 1s": 0.45, "Si174 2p": 0.45, "Si177 2p": 0.44, "Si180 2p": 0.45}}, {"charge": "0", "net_spin_moment_mu_B": 1, "hirshfeld_spins_in_dft's_HSE06": {"Si169": 0.28}, "Fermi levels at which our DFT code's HSE06 has it lowest of the charges that stayed at the defect, in eV over the valence edge of 4H-SiC where that layer comes nearest, in a gap of 3.13 eV": [2.77, 2.8], "place": "1.0 Å into the amorphous SiO₂ from interface 1", "new_bonds_angstrom": {"Si215–F283": 1.6}, "atoms_with_a_hole": [{"atom": "F283", "which": "added", "place": "1.1 Å into the amorphous SiO₂ from interface 1", "bonds_angstrom": {"Si215": 1.597}, "iao_charge": -0.52, "F 1s binding energy from the valence edge of 4H-SiC, eV": {"HSE06": 685.4, "r²SCAN": 685.94, "PBEsol": 686.02}}, {"atom": "Si215", "which": "bonded to the added F", "place": "2.6 Å into the amorphous SiO₂ from interface 1", "bonds_angstrom": {"O278": 1.597, "F283": 1.597, "O232": 1.605, "O250": 1.606}, "iao_charge": 1.89, "Si 2p shift, eV": {"HSE06": 3.09, "r²SCAN": 3.14, "PBEsol": 2.82}, "parts_of_PBEsol's_shift_eV": {"initial_state": 1.42, "final_state": 1.4}, "change_eV": {"HSE06": 0.77, "r²SCAN": 0.75, "PBEsol": 0.66}, "parts_of_PBEsol's_change_eV": {"initial_state": 0.64, "final_state": 0.02}}, {"atom": "Si169", "which": "2.2 Å from the defect's centre", "place": "1.2 Å into the 4H-SiC from interface 1", "bonds_angstrom": {"C164": 1.843, "C162": 1.855, "C157": 1.855}, "bond_angles_degrees": [118, 119, 122], "iao_charge": 0.91, "Si 2p shift, eV": {"HSE06": -0.09, "r²SCAN": -0.09, "PBEsol": -0.05}, "parts_of_PBEsol's_shift_eV": {"initial_state": 0.16, "final_state": -0.21}, "change_eV": {"HSE06": -0.73, "r²SCAN": -0.74, "PBEsol": -0.64}, "parts_of_PBEsol's_change_eV": {"initial_state": -0.09, "final_state": -0.55}}, {"atom": "O241", "which": "3.5 Å from the defect's centre", "place": "1.0 Å into the amorphous SiO₂ from interface 1", "bonds_angstrom": {"Si220": 1.632, "Si174": 1.66}, "bond_angles_degrees": [164], "iao_charge": -0.9, "O 1s shift, eV": {"HSE06": -0.47, "r²SCAN": -0.45, "PBEsol": -0.5}, "parts_of_PBEsol's_shift_eV": {"initial_state": 0.26, "final_state": -0.76}, "change_eV": {"HSE06": 0.05, "r²SCAN": 0.05, "PBEsol": 0.04}, "parts_of_PBEsol's_change_eV": {"initial_state": 0.08, "final_state": -0.04}}], "near_atoms_angstrom": {"F283": [-0.07, 0.03, 0.08], "Si215": [0.19, 0.31, 1.63], "Si169": [0.19, -0.06, -2.18], "O250": [0.48, -1.15, 2.24], "O278": [1.43, 1.31, 1.68], "O232": [-1.14, 1.02, 2.18], "C162": [-1.58, -0.61, -2.24], "C157": [0.65, 1.73, -2.28], "O238": [-3.04, 0.56, -0.06], "C164": [1.5, -1.34, -2.36], "O230": [-0.5, 3.13, -0.06], "O222": [1.41, -3.0, -0.07], "O234": [3.16, -1.05, -0.11], "Si167": [-2.83, 0.67, -1.7], "Si170": [-0.64, 2.94, -1.7], "O241": [-2.24, -2.64, -0.01], "Si174": [-2.01, -2.37, -1.63], "Si177": [1.1, -3.06, -1.71], "Si180": [3.18, -0.8, -1.74]}, "PBEsol's initial-state changes of the near atoms' lines, with no hole, eV": {"Si215 2p": 0.64, "Si169 2p": -0.09, "O250 1s": 0.44, "O278 1s": 0.46, "O232 1s": 0.42, "C162 1s": 0.2, "C157 1s": 0.17, "O238 1s": 0.08, "C164 1s": 0.14, "O230 1s": 0.08, "O222 1s": 0.08, "O234 1s": 0.08, "Si167 2p": 0.05, "Si170 2p": 0.05, "O241 1s": 0.08, "Si174 2p": 0.01, "Si177 2p": 0.03, "Si180 2p": 0.04}}, {"charge": "−1", "net_spin_moment_mu_B": 0, "Fermi levels at which our DFT code's HSE06 has it lowest of the charges that stayed at the defect, in eV over the valence edge of 4H-SiC where that layer comes nearest, in a gap of 3.13 eV": [2.8, 3.13], "place": "0.8 Å into the amorphous SiO₂ from interface 1", "new_bonds_angstrom": {"Si169–Si215": 2.59, "Si174–F283": 1.75}, "atoms_with_a_hole": [{"atom": "F283", "which": "added", "place": "0.6 Å into the amorphous SiO₂ from interface 1", "bonds_angstrom": {"Si174": 1.753}, "iao_charge": -0.56, "F 1s binding energy from the valence edge of 4H-SiC, eV": {"HSE06": 682.23, "r²SCAN": 682.82, "PBEsol": 683.09}}, {"atom": "Si215", "which": "1.9 Å from the defect's centre", "place": "2.1 Å into the amorphous SiO₂ from interface 1", "bonds_angstrom": {"O278": 1.64, "O250": 1.66, "O232": 1.663, "Si169": 2.587}, "iao_charge": 1.39, "Si 2p shift, eV": {"HSE06": 1.0, "r²SCAN": 1.03, "PBEsol": 0.94}, "parts_of_PBEsol's_shift_eV": {"initial_state": 0.33, "final_state": 0.61}, "change_eV": {"HSE06": -1.32, "r²SCAN": -1.36, "PBEsol": -1.22}, "parts_of_PBEsol's_change_eV": {"initial_state": -0.45, "final_state": -0.77}}, {"atom": "Si169", "which": "1.6 Å from the defect's centre", "place": "0.5 Å into the 4H-SiC from interface 1", "bonds_angstrom": {"C162": 1.939, "C164": 1.954, "C157": 1.958, "Si215": 2.587}, "iao_charge": 0.79, "Si 2p shift, eV": {"HSE06": -0.32, "r²SCAN": -0.36, "PBEsol": -0.3}, "parts_of_PBEsol's_shift_eV": {"initial_state": -0.24, "final_state": -0.06}, "change_eV": {"HSE06": -0.95, "r²SCAN": -1.01, "PBEsol": -0.88}, "parts_of_PBEsol's_change_eV": {"initial_state": -0.49, "final_state": -0.39}}, {"atom": "O241", "which": "3.1 Å from the defect's centre", "place": "1.0 Å into the amorphous SiO₂ from interface 1", "bonds_angstrom": {"Si220": 1.6, "Si174": 1.699}, "bond_angles_degrees": [155], "iao_charge": -0.92, "O 1s shift, eV": {"HSE06": -1.74, "r²SCAN": -1.72, "PBEsol": -1.65}, "parts_of_PBEsol's_shift_eV": {"initial_state": -0.96, "final_state": -0.69}, "change_eV": {"HSE06": -1.22, "r²SCAN": -1.22, "PBEsol": -1.11}, "parts_of_PBEsol's_change_eV": {"initial_state": -1.14, "final_state": 0.03}}], "near_atoms_angstrom": {"F283": [-0.34, -0.91, -0.14], "Si169": [0.44, 0.91, -1.25], "Si215": [0.5, 1.22, 1.32], "O250": [0.72, -0.21, 2.13], "C162": [-1.27, 0.41, -2.01], "Si174": [-1.63, -1.38, -1.23], "C164": [1.72, -0.33, -2.04], "O222": [1.83, -2.17, 0.17], "Si177": [1.38, -2.1, -1.44], "O232": [-0.79, 1.94, 2.09], "O241": [-2.35, -1.96, 0.19], "O238": [-2.78, 1.49, 0.15], "O278": [1.77, 2.18, 1.69], "C161": [-0.36, -2.59, -2.04], "Si218": [0.27, -1.53, 2.98], "O235": [-0.85, -2.44, 2.28], "C157": [0.91, 2.65, -2.01], "Si220": [-2.35, -2.48, 1.7], "O230": [-0.21, 4.11, 0.15]}, "PBEsol's initial-state changes of the near atoms' lines, with no hole, eV": {"Si169 2p": -0.49, "Si215 2p": -0.45, "O250 1s": -0.58, "C162 1s": -0.73, "Si174 2p": -0.43, "C164 1s": -0.36, "O222 1s": -0.62, "Si177 2p": -0.44, "O232 1s": -0.53, "O241 1s": -1.14, "O238 1s": -0.4, "O278 1s": -0.41, "C161 1s": -0.75, "Si218 2p": -0.4, "O235 1s": -0.51, "C157 1s": -0.44, "Si220 2p": -0.82, "O230 1s": -0.36}}], "agreement_of_the_functionals_on_the_changes": {"margin": 0.1, "all methods": {"on_each_atom's_sign": {"agree": 8, "disagree": 0, "too_close_to_tell": 1}, "on_each_pair's_order": {"agree": 35, "disagree": 0, "too_close_to_tell": 1}}, "r²SCAN against HSE06": {"on_each_atom's_sign": {"agree": 8, "disagree": 0, "too_close_to_tell": 1}, "on_each_pair's_order": {"agree": 35, "disagree": 0, "too_close_to_tell": 1}, "mean_difference": -0.0289, "mean_absolute_difference_as_percent_of_the_mean_size": 3.0, "mean_absolute_difference_in_changes_between_atoms_as_percent_of_their_mean_size": 2.3}, "PBEsol against HSE06": {"on_each_atom's_sign": {"agree": 8, "disagree": 0, "too_close_to_tell": 1}, "on_each_pair's_order": {"agree": 35, "disagree": 0, "too_close_to_tell": 1}, "mean_difference": -0.0133, "mean_absolute_difference_as_percent_of_the_mean_size": 9.9, "mean_absolute_difference_in_changes_between_atoms_as_percent_of_their_mean_size": 9.5}}, "median minutes for one hole on 32 CPUs, with each functional starting from the last one's orbitals": {"PBEsol": 3.0, "r²SCAN": 3.8, "HSE06": 18.9}, "run_times": ["single points of the ground state in VASP, in PBEsol, then r²SCAN, then HSE06, 4 runs (282 atoms): 1,246 to 3,414 s each on 32 vCPUs (AMD EPYC, Intel Xeon).", "single points with a core hole in VASP, in PBEsol, then r²SCAN, then HSE06, 22 runs (282 atoms): 987 to 2,837 s each on 32 vCPUs (AMD EPYC, Intel Xeon).", "single points with a core hole in VASP, in PBEsol, then r²SCAN (282 atoms): 794 s on 32 vCPUs (AMD EPYC)."]}